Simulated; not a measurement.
{"formula": "BiTi8O7", "space_group": "Cmmm", "property": "a calculation that gave no result", "of": {"calculation": "the phonons' Boltzmann equation", "settings": {"functional": "r2SCAN", "temperature": 300, "grain": 100}}, "method": {"name": "the phonons' Boltzmann equation, for the crystal as relaxed in r²SCAN", "program": "dft"}, "notes": ["The remaining notes are on the crystal's structure and ground state.", "Without a U, r²SCAN can turn an insulating oxide or halide with moments into a metal."], "caution": "The crystal's structure or ground state is in some doubt; see the notes after the results.", "structure": {"cell": {"a": 7.791, "b": 16.871, "c": 3.021}, "sites": [["Bi", "2a", 0, 0, 0], ["Ti", "4h", 0.328, 0, 0.5], ["Ti", "4j", 0, 0.2957, 0.5], ["Ti", "8p", 0.184, 0.1713, 0], ["O", "2b", 0.5, 0, 0], ["O", "4j", 0, 0.1778, 0.5], ["O", "8q", 0.1777, 0.3795, 0.5]], "relaxed_in": "r²SCAN", "starting_structure": "a calculated one from the Materials Project"}, "ground_state": {"method": "r²SCAN", "program": "dft", "energy_above_hull_meV_per_atom": 28, "magnetic_order": "ferromagnetic", "kind_of_order_is_decided_in_this_method": false}, "notes_on_the_results": {"notes": ["The conductivity isn't settled, since in 2 of the first 2 pairs of displaced supercells the electrons settled with other magnetic moments than the crystal's at rest. The supercells have other k-points and another smearing than the ground state, which can change a metal's moments too.", "The remaining notes are on the crystal's structure and ground state.", "The magnetic order is undecided, since the lowest states are too close to rank with confidence. DFT often gives a metal weak moments that the real one lacks, so this one's may not be real."]}, "run_times": {"this_calculation": ["Drawing of randomly displaced supercells: 2 s on 4 vCPUs (AMD EPYC).", "r²SCAN single point, 4 runs (3×3×3 k-mesh, spin-polarised): from 49 s (48 atoms) to 4.5 min (80 atoms) on 16 vCPUs (AMD EPYC), summing to 10 min.", "Together these used 2.8 vCPU-hours."]}}